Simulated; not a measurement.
{"formula": "CePdBi", "space_group": "F-43m", "property": "piezoelectric response", "method": {"name": "r²SCAN+rVV10, from the Berry phases and stresses of strained cells, the Born charges and the vibrations at Γ, at 0 K, with those charges from Berry phases, and with the electronic permittivity in HSE06, in its magnetic order and averaged over that order's domains", "program": "dft", "known_error": "In our tests of r²SCAN on three crystals like wurtzite, d₃₃ was 2 to 20% from the measured one, and a soft crystal's coefficients, or those whose electrons' and atoms' parts largely cancel, can be much further off; none of those tests was on a magnet."}, "notes": ["Perturbation theory here doesn't take r²SCAN with spin, so the electronic permittivity, on which k² and g rest in part, is HSE06's. In our tests HSE06's electronic permittivity was 5% below the measured one in MnO, and 7 to 25% below PBEsol+U's in four oxides.", "The coefficients are the independent ones of one structural domain, in Voigt's notation, with x along a and y in the plane of a and b. e is for a held strain, and d for a free crystal. Both change sign in the inverted crystal.", "The values leave out spin–orbit coupling.", "The remaining notes are on the crystal's structure and ground state.", "r²SCAN leaves the 4f electron of trivalent Ce at the Fermi level, which can make an insulator a metal. A partly filled 4f shell has several states in r²SCAN, and a calculation can end in one that is up to 0.1 eV per atom above the lowest.", "In our tests on intermetallic compounds and pnictides of trivalent Ce, HSE06 narrowed the gap in over a third, and widened it in most others. So the gap in r²SCAN+rVV10 can be too wide as well as too narrow.", "With spin–orbit coupling a gap in r²SCAN+rVV10 is usually too narrow, so it needn't be nearer the real one than the gap without.", "r²SCAN+rVV10 can choose the wrong magnetic order, or give one to a crystal that really has none."], "caution": "The crystal's structure or ground state is in some doubt; see the notes after the results.", "values": {"largest_longitudinal_e_C_per_m2": 0.18, "largest_longitudinal_d_pC_per_N": 2.8, "largest_shear_d_pC_per_N": 4.8, "size_of_hydrostatic_d_pC_per_N": 0.0, "largest_longitudinal_g_mV_m_per_N": 16.1, "largest_thickness_coupling_k2_percent": 0.2, "largest_shear_thickness_coupling_k2_percent": 0.4, "largest_clamped_film_e31f_C_per_m2": 0.2, "largest_harvesting_figure_GPa": 0.24, "e_C_per_m2": {"e14": 0.16}, "d_pC_per_N": {"d14": 4.8}, "elastic_constants_GPa": {"C11": 140, "C12": 51.3, "C44": 32.5}}, "structure": {"cell": {"a": 6.827}, "sites": [["Ce", "4a", 0, 0, 0], ["Pd", "4c", 0.25, 0.25, 0.25], ["Bi", "4b", 0.5, 0.5, 0.5]], "relaxed_in": "r²SCAN+rVV10", "starting_structure": "a calculated one from the Materials Project"}, "ground_state": {"method": "r²SCAN+rVV10", "program": "dft", "energy_above_hull_meV_per_atom": 0, "magnetic_order": "antiferromagnetic", "kind_of_order_is_decided_in_this_method": false}, "notes_on_the_results": {"notes": ["The longitudinal e is largest in size along [111], at +0.18 C/m². Of that, −0.24 comes from the electrons with the atoms held, and +0.42 from the atoms' shifts, which follow the vibration at 133 cm⁻¹ (67% Ce, 21% Pd and 12% Bi, by kinetic energy).", "A plate's most nearly longitudinal thickness vibration has a coupling k² of up to 0.2%, with the plate's normal along [111]. Along it, the static permittivity with the cell held is 19.3, and the stiffness against stretching is 124 GPa. A shear thickness vibration's k² is up to 0.4%, with the normal along [110]. Its motion is along (x, y, z) = (0.00, 0.00, 1.00), with an e of 0.16 C/m² in size and a stiffness at zero field of 32.5 GPa. The static permittivity along that normal is 19.3.", "In a film that its substrate holds in the plane, the transverse coefficient e₃₁,f, which is the charge on its faces for a stretch in the plane, is up to 0.20 C/m² in size, with the film's normal along (x, y, z) = (0.43, 0.43, 0.80). With that normal, e₃₁,f is −0.20 C/m² for a stretch along (x, y, z) = (0.71, −0.71, 0.00), against −0.08 for one across that. Of the −0.20, +0.27 comes from the electrons with the atoms held, and −0.47 from the atoms' shifts, which follow the vibration at 133 cm⁻¹ (67% Ce, 21% Pd and 12% Bi, by kinetic energy). The harvesting figure e₃₁,f²/ε is up to 0.24 GPa, with the normal along (x, y, z) = (0.43, 0.43, 0.80), where the film's relative permittivity is 19.4.", "In size, the largest longitudinal d is 2.8 pC/N, along [111]. The largest voltage coefficient g of a plate with electrodes on its faces, which is d over the free crystal's permittivity, both along its normal, is 16.1 mV m/N, along [111]. The largest shear coefficient of any cut is 4.8 pC/N in size, with the field along [001], and the shear in the plane normal to the field. The crystal isn't polar, so an equal pressure on all sides gives no polarisation.", "For comparison, the crystal was relaxed again and calculated wholly in PBEsol, with a U of 4 eV on Ce, without dispersion forces. Its volume there is 0.9% smaller. Its gap on the k-mesh is then 0.27 eV. That gives a largest longitudinal e of 0.30 C/m² and d of 4.5 pC/N. That relaxation, and any run in PBEsol with phonons or Berry phases, count in this record's times, but not in its values.", "The remaining notes are on the crystal's structure and ground state.", "The magnetic order is undecided, since the lowest states are too close to rank with confidence.", "The gap depends on the order: in r²SCAN+rVV10 and on the same k-points, another state, with a net moment of 1.0 μB per formula unit, has a gap that is 0.14 eV narrower."]}, "run_times": {"this_property": ["r²SCAN+rVV10 finite-difference Γ-point phonons with their ground state (6 atoms, 256 k-points, spin-polarised): 7.8 min on 16 vCPUs (AMD EPYC).", "r²SCAN+rVV10 single point with Berry-phase polarisation, stopped by an error, 5 runs (6 atoms, spin-polarised): from 39 s (8×8×8 k-mesh) to 4.6 min (10×10×10 k-mesh) on 16 vCPUs (AMD EPYC), summing to 13 min.", "r²SCAN+rVV10 single point with Berry-phase polarisation, 12 runs (6 atoms, spin-polarised): from 55 s (8×8×8 k-mesh) to 5.8 min (10×10×10 k-mesh) on 16 vCPUs (AMD EPYC), summing to 32 min.", "HSE06 single point (6 atoms, 49 k-points, spin-polarised): 95 s on 16 vCPUs (AMD EPYC).", "HSE06 DFPT permittivity and Born charges with their ground state (6 atoms, 49 k-points, 576-point non-uniform k-mesh for the field's response in a reduced basis, 3×3×3 k-mesh for the exact exchange in that response, spin-polarised): 20 min on 32 vCPUs (AMD EPYC).", "PBEsol+U single point, 9 runs (6 atoms, spin-polarised): from 7 s (32 k-points, light settings) to 68 s (64 k-points) on 4 vCPUs (AMD EPYC), summing to 4.8 min.", "PBEsol+U search for the lowest filling of the orbitals, 2 runs (6 atoms, 25 k-points, spin-polarised, light settings): 6 to 10 s each on 4 vCPUs (AMD EPYC).", "PBEsol+U relaxation (6 atoms, 108 k-points, spin-polarised, 4 steps): 33 s on 4 vCPUs (AMD EPYC).", "PBEsol+U single point with band energies, 2 runs (6 atoms, 256 k-points, spin-polarised): 31 s (bands at 8 k-points) and 54 s (bands at 98 k-points) on 4 vCPUs (AMD EPYC).", "PBEsol+U DFPT Γ-point phonons, permittivity and Born charges with their ground state (6 atoms, 256 k-points, 864-point non-uniform k-mesh for the field's response in a reduced basis, spin-polarised): 5.8 min on 16 vCPUs (AMD EPYC).", "PBEsol+U single point with Berry-phase polarisation, 5 runs (6 atoms, 10×10×10 k-mesh, spin-polarised): 44 s to 1.7 min each on 16 vCPUs (AMD EPYC), summing to 7.2 min.", "Together these used 29 vCPU-hours."]}}